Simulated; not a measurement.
{"material": "amorphous SiO₂/largely crystalline HfO₂ with an oxide layer of 75% Sr and 25% Ta", "family": "dipole layers between amorphous silica and largely crystalline hafnia", "design": {"dopant": "Sr", "codopant": "Ta", "share": 25}, "added_cations_1e14_per_cm2": {"Sr": 5.44, "Ta": 1.81}, "method": "Learned potentials made this structure. NEP89 quenched the two films, and PET-MAD relaxed them, and then, with every mass set to 25 u, melted the middle of the stack at 5000 K, held it at 3200 K for 4.5 ps, cooled it to 1400 K in 9 ps and then to 100 K, and relaxed it. r²SCAN at 500 eV (PAW, Γ point, dipole correction) then relaxed it for up to 12 steps, towards 0.12 eV/Å. Atoms tagged 0 stayed where the potentials put them, and those tagged 2 moved as one body. The undoped stacks' and crystalline oxides' values were calculated beforehand in the DFT code, with the same PAW files. A threshold shift is the vacuum step of a blank, which is the same stack with a layer of HfO₂, less this stack's.", "check_against_measurements": "This method missed its check: for six elements, differences between mean shifts were 0.32 V off, where 0.25 was allowed and predicting no change gives 0.44. That supports a large change's direction, and not its size. The other quantities are unchecked. Measured with Sr alone, in other stacks: the most negative of five caps of unknown dose (Kirsch et al., Applied Physics Letters, 2008), whose shifts were 0.25 to 0.6 V in size (Sivasubramani et al., VLSI Symposium 2007).", "limits": "There is no silicon channel, gate metal or fixed charge, and the layer was put at the interface by hand. The potentials have no explicit long-range electrostatics. PET-MAD's energies favour large dipoles more than r²SCAN's do, so it probably exaggerates differences between layers. The slab's free faces can set its gap. The melt's height is fixed by an assumed volume for each oxide, which the added thickness mostly repeats.", "note": "This is one small glass. Its step scatters from glass to glass by 0.6 to 1.2 V, depending on the layer, so only the mean of many is a prediction. A state's shares are as the DFT code divides it among the atoms, and another division would give other shares.", "zero_of_the_shifts": "The blank only adds HfO₂ to HfO₂, which should shift nothing, yet its vacuum step lies 0.26 ± 0.05 V from that of the stack with no layer, for an unknown cause. So the zero of these shifts is unsure by about that much, and those from the blank were mostly more negative than the measured ones.", "threshold_shift_of_all_cells_V": {"mean": -0.908, "standard_error": 0.078, "cells": 128, "mean_from_the_stack_with_no_layer": -0.643}, "r2SCAN": {"vacuum_step_hafnia_less_silica_eV": 0.621, "slab_gap_eV": 3.292, "highest_filled_state_shares": {"Si": 0.0, "O": 0.96, "Hf": 0.04, "Sr": 0.0, "Ta": 0.0}, "lowest_empty_state_shares": {"Si": 0.32, "O": 0.65, "Hf": 0.0, "Sr": 0.02, "Ta": 0.0}, "threshold_shift_V": -2.596, "largest_force_left_eV_per_angstrom": 0.285, "dopants": {"Sr": {"effective_coordination_number": 5.49, "oxygen_bond_angstrom": 2.51, "share_of_its_oxygens_on_Si": 0.6, "share_of_its_oxygens_on_Hf": 0.47}, "Ta": {"effective_coordination_number": 5.12, "oxygen_bond_angstrom": 1.959, "share_of_its_oxygens_on_Si": 0.08, "share_of_its_oxygens_on_Hf": 0.83}}, "Si_O_Si_bridges": 44, "oxygens_on_one_Si": 9, "O_O_bonds": 0}, "structure_from_the_learned_potentials": {"cell_angstrom": [10.5, 10.5, 29.0], "elements": "Si Si O O O Si O Si Si O O Si O O Si O O O O O O Si O O Si Si Si Si O O O Si O O O O Si O Si O O O O O Si O O O Si O O Si O Si O O Si O O O Si O Si O O O O O Si O Si O O O O Hf O Hf O Hf O O Hf O Hf Hf O O Hf O O O Hf O Hf O Hf O O O Hf O Hf O Hf Hf O Hf O O O O O O O O O O O O Hf O O O O Hf Hf O O Hf O O O Hf Hf Hf O Hf O O Hf O O O Sr Ta Sr Sr O O O O Sr Sr Sr O O O O O Ta O O", "tags": "0110110001000111101101101011110110011101111111001001001110100000110001002121111122221222211212122111112211122121112121212212121212222122211122111111111111111111111", "positions_angstrom": [[5.265, 9.789, 6.102], [7.683, 5.66, 9.255], [1.924, 2.71, 16.299], [4.364, 3.748, 6.507], [8.97, 5.626, 10.274], [2.466, 6.486, 14.153], [2.082, 4.79, 7.158], [4.171, 7.804, 8.116], [0.012, 1.104, 6.829], [5.466, 0.217, 10.236], [4.382, 6.175, 7.835], [0.307, 8.926, 5.838], [2.952, 1.602, 7.312], [9.567, 0.832, 11.634], [0.103, 8.033, 10.532], [7.379, 1.652, 12.667], [10.083, 7.776, 12.07], [5.263, 8.869, 7.48], [9.105, 3.441, 11.581], [10.238, 9.786, 13.64], [6.665, 4.502, 8.628], [4.849, 9.244, 10.753], [1.8, 2.931, 9.038], [0.81, 10.486, 5.941], [0.113, 0.7, 12.877], [8.231, 9.89, 6.075], [2.276, 10.228, 11.106], [0.086, 8.176, 13.625], [2.995, 5.968, 12.654], [1.624, 0.583, 12.297], [0.596, 0.721, 8.328], [6.601, 2.389, 13.945], [5.297, 1.525, 14.275], [3.448, 6.298, 5.467], [4.139, 8.991, 5.176], [1.671, 7.894, 13.771], [6.007, 1.726, 9.881], [6.5, 4.023, 13.856], [2.056, 1.378, 8.646], [2.763, 0.613, 9.847], [9.262, 8.441, 9.678], [0.162, 1.849, 13.946], [6.471, 5.876, 10.487], [3.812, 6.596, 15.049], [0.056, 5.281, 10.019], [7.636, 1.552, 10.069], [1.498, 8.148, 5.047], [10.365, 4.466, 8.634], [8.423, 2.06, 11.446], [6.758, 9.815, 5.416], [2.825, 8.132, 7.257], [5.563, 4.549, 10.025], [8.307, 6.558, 7.927], [2.994, 7.885, 5.65], [4.119, 8.278, 9.638], [2.805, 3.348, 12.543], [2.779, 4.635, 11.653], [8.932, 0.849, 6.466], [1.184, 9.195, 10.565], [9.318, 9.075, 5.149], [3.603, 5.219, 6.727], [0.397, 2.699, 6.719], [4.455, 2.186, 7.114], [5.073, 0.924, 6.277], [3.982, 4.87, 10.476], [0.714, 6.765, 9.77], [5.297, 2.321, 8.513], [10.45, 8.149, 7.256], [1.056, 3.74, 7.828], [5.914, 8.402, 11.529], [9.045, 8.014, 8.086], [8.076, 9.159, 7.508], [2.087, 5.753, 23.893], [4.223, 10.263, 18.154], [9.082, 5.753, 23.89], [7.302, 4.377, 15.842], [3.759, 7.855, 17.864], [3.798, 0.873, 19.777], [1.993, 2.101, 19.768], [5.584, 8.575, 18.63], [9.076, 2.943, 23.949], [2.081, 0.502, 23.899], [0.334, 1.794, 23.527], [0.337, 0.541, 21.944], [7.354, 0.853, 19.922], [9.089, 9.632, 22.43], [9.087, 0.504, 23.901], [0.333, 3.267, 22.141], [3.834, 7.043, 23.526], [0.222, 9.881, 18.245], [6.932, 6.254, 15.296], [5.584, 8.192, 23.953], [7.268, 5.862, 19.765], [5.58, 0.502, 23.886], [2.215, 9.205, 17.689], [7.342, 0.535, 21.943], [2.085, 4.38, 22.422], [9.098, 1.958, 20.142], [0.128, 2.097, 18.161], [3.878, 2.504, 18.299], [4.235, 6.066, 17.058], [5.52, 9.751, 20.336], [9.08, 4.378, 22.424], [7.32, 5.789, 21.944], [9.149, 3.452, 18.737], [5.667, 3.393, 18.636], [2.898, 4.935, 17.906], [5.577, 4.382, 22.426], [2.087, 2.945, 23.95], [1.258, 7.533, 17.098], [2.084, 8.195, 23.952], [6.241, 8.478, 16.648], [0.318, 4.585, 17.99], [5.589, 1.848, 20.068], [7.339, 8.513, 22.141], [2.124, 10.28, 16.125], [5.58, 5.75, 23.904], [9.113, 9.909, 20.237], [3.822, 0.533, 21.938], [8.927, 4.697, 20.259], [5.585, 9.624, 22.422], [5.577, 2.943, 23.95], [2.137, 10.009, 20.022], [3.836, 8.509, 22.133], [9.262, 4.636, 15.674], [3.829, 1.793, 23.52], [0.35, 0.742, 19.811], [3.832, 3.257, 22.125], [5.79, 4.518, 20.25], [7.334, 7.042, 23.528], [0.337, 8.513, 22.131], [0.339, 5.79, 21.939], [7.327, 3.263, 22.131], [8.888, 8.91, 18.352], [0.337, 7.046, 23.522], [2.086, 9.631, 22.424], [3.839, 5.786, 21.942], [0.08, 6.068, 16.54], [1.355, 5.564, 14.881], [5.389, 4.306, 16.767], [7.33, 1.796, 23.522], [9.09, 8.193, 23.953], [8.653, 9.584, 16.366], [7.53, 7.792, 19.448], [2.941, 1.705, 14.309], [7.783, 7.985, 15.602], [10.409, 0.803, 16.12], [6.174, 0.492, 16.36], [7.28, 8.613, 13.966], [1.155, 4.75, 11.114], [8.974, 7.15, 17.238], [7.35, 2.258, 18.254], [10.349, 4.152, 13.497], [5.724, 6.453, 13.14], [7.875, 9.515, 11.883], [3.604, 9.611, 11.746], [7.206, 10.085, 18.391], [7.621, 4.7, 18.037], [5.753, 3.091, 10.776], [5.62, 6.454, 18.532], [1.953, 3.246, 18.004], [7.542, 2.312, 15.317], [9.71, 7.384, 14.708]]}, "structure_after_r2SCAN": {"cell_angstrom": [10.5, 10.5, 29.0], "elements": "Si Si O O O Si O Si Si O O Si O O Si O O O O O O Si O O Si Si Si Si O O O Si O O O O Si O Si O O O O O Si O O O Si O O Si O Si O O Si O O O Si O Si O O O O O Si O Si O O O O Hf O Hf O Hf O O Hf O Hf Hf O O Hf O O O Hf O Hf O Hf O O O Hf O Hf O Hf Hf O Hf O O O O O O O O O O O O Hf O O O O Hf Hf O O Hf O O O Hf Hf Hf O Hf O O Hf O O O Sr Ta Sr Sr O O O O Sr Sr Sr O O O O O Ta O O", "tags": "0110110001000111101101101011110110011101111111001001001110100000110001002121111122221222211212122111112211122121112121212212121212222122211122111111111111111111111", "positions_angstrom": [[5.265, 9.789, 6.102], [7.637, 5.711, 9.235], [2.112, 3.142, 15.948], [4.364, 3.748, 6.507], [8.846, 5.669, 10.296], [2.693, 6.819, 13.933], [2.082, 4.79, 7.158], [4.171, 7.804, 8.116], [0.012, 1.104, 6.829], [5.733, 0.297, 10.181], [4.382, 6.175, 7.835], [0.307, 8.926, 5.838], [2.952, 1.602, 7.312], [9.867, 1.037, 11.291], [0.197, 7.93, 10.454], [7.878, 2.16, 12.401], [10.159, 7.767, 11.996], [5.263, 8.869, 7.48], [9.716, 3.61, 11.048], [10.335, 9.948, 13.301], [6.665, 4.502, 8.628], [5.07, 9.308, 10.637], [1.802, 2.921, 9.048], [0.81, 10.486, 5.941], [0.336, 0.838, 12.604], [8.231, 9.89, 6.075], [2.464, 10.115, 11.009], [0.247, 8.362, 13.425], [3.2, 6.188, 12.476], [1.853, 0.605, 12.117], [0.596, 0.721, 8.328], [6.931, 2.765, 13.636], [5.674, 1.803, 13.87], [3.448, 6.298, 5.467], [4.139, 8.991, 5.176], [1.855, 8.188, 13.494], [6.162, 1.84, 9.817], [6.768, 4.383, 13.567], [2.056, 1.378, 8.646], [2.853, 0.507, 9.712], [9.37, 8.503, 9.636], [0.355, 1.99, 13.655], [6.375, 5.968, 10.394], [4.053, 7.021, 14.784], [-0.087, 5.036, 10.168], [7.824, 1.819, 9.843], [1.498, 8.148, 5.047], [10.365, 4.466, 8.634], [8.813, 2.309, 11.086], [6.758, 9.815, 5.416], [2.825, 8.132, 7.257], [5.559, 4.579, 9.986], [8.307, 6.558, 7.927], [2.994, 7.885, 5.65], [4.211, 8.308, 9.626], [2.926, 3.583, 12.619], [2.868, 4.788, 11.614], [8.932, 0.849, 6.466], [1.39, 9.019, 10.531], [9.318, 9.075, 5.149], [3.603, 5.219, 6.727], [0.397, 2.699, 6.719], [4.455, 2.186, 7.114], [5.073, 0.924, 6.277], [3.976, 4.838, 10.344], [0.583, 6.586, 9.734], [5.297, 2.321, 8.513], [10.45, 8.149, 7.256], [1.056, 3.74, 7.828], [6.22, 8.486, 11.29], [9.045, 8.014, 8.086], [8.076, 9.159, 7.508], [2.295, 6.263, 23.571], [4.462, 10.685, 17.806], [9.291, 6.263, 23.567], [7.558, 4.715, 15.631], [3.962, 8.261, 17.65], [4.054, 1.305, 19.453], [2.232, 2.552, 19.441], [5.795, 9.013, 18.354], [9.284, 3.454, 23.627], [2.29, 1.012, 23.577], [0.542, 2.304, 23.205], [0.546, 1.051, 21.621], [7.587, 1.339, 19.599], [9.297, 10.142, 22.107], [9.296, 1.014, 23.579], [0.541, 3.777, 21.819], [4.043, 7.553, 23.203], [0.43, 10.303, 17.978], [7.281, 6.579, 15.022], [5.792, 8.703, 23.63], [7.481, 6.312, 19.466], [5.788, 1.012, 23.563], [2.441, 9.622, 17.471], [7.551, 1.046, 21.621], [2.294, 4.89, 22.1], [9.32, 2.447, 19.791], [0.37, 2.534, 17.835], [4.111, 2.89, 17.934], [4.467, 6.498, 16.801], [5.69, 10.241, 20.011], [9.288, 4.888, 22.101], [7.529, 6.299, 21.621], [9.398, 3.938, 18.401], [5.88, 3.836, 18.331], [3.174, 5.331, 17.627], [5.786, 4.892, 22.104], [2.295, 3.455, 23.628], [1.493, 7.947, 16.879], [2.293, 8.705, 23.629], [6.442, 8.855, 16.358], [0.633, 5.028, 17.827], [5.817, 2.324, 19.749], [7.547, 9.023, 21.818], [2.31, 10.649, 15.863], [5.788, 6.261, 23.582], [9.314, 10.405, 19.934], [4.031, 1.044, 21.616], [9.15, 5.175, 19.924], [5.794, 10.134, 22.1], [5.785, 3.453, 23.628], [2.371, 10.472, 19.67], [4.044, 9.019, 21.81], [9.55, 4.893, 15.63], [4.038, 2.303, 23.197], [0.569, 1.218, 19.501], [4.04, 3.767, 21.802], [5.996, 4.985, 19.93], [7.542, 7.552, 23.205], [0.546, 9.023, 21.808], [0.547, 6.3, 21.616], [7.535, 3.773, 21.808], [9.095, 9.335, 18.12], [0.546, 7.556, 23.199], [2.294, 10.141, 22.102], [4.047, 6.296, 21.619], [0.318, 6.494, 16.387], [1.6, 5.944, 14.735], [5.617, 4.73, 16.437], [7.538, 2.306, 23.199], [9.298, 8.703, 23.631], [8.875, 9.948, 16.111], [7.706, 8.264, 19.202], [3.261, 1.833, 14.177], [7.999, 8.348, 15.376], [10.595, 1.168, 15.885], [6.476, 0.892, 16.076], [7.529, 8.978, 13.733], [1.272, 4.862, 11.169], [9.189, 7.534, 17.084], [7.551, 2.691, 17.89], [10.804, 4.294, 13.558], [5.95, 6.696, 12.966], [8.103, 9.746, 11.618], [3.86, 9.668, 11.669], [7.419, 10.516, 18.104], [7.796, 5.118, 17.755], [5.83, 3.143, 10.759], [5.864, 6.895, 18.218], [2.202, 3.645, 17.681], [7.841, 2.687, 15.018], [9.94, 7.675, 14.616]]}, "run_times": ["melt and quench of 2 cells with the learned potential PET-MAD, 64 runs (163 atoms): 2,571 to 5,003 s each on 4 vCPUs (AMD EPYC, Intel Xeon).", "r²SCAN relaxation, 128 runs (163 atoms): 130 to 856 s each on 16 vCPUs (AMD EPYC, Intel Xeon).", "HSE06 single point, 4 runs (163 atoms): 419 to 709 s each on 16 vCPUs (AMD EPYC, Intel Xeon)."]}